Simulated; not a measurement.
{"material": "amorphous Al₀.₉Si₀.₁O₁.₁₃N₀.₂₈ on GaN", "family": "amorphous insulators on GaN and silicon carbide", "design": {"channel": "GaN", "host": "Al", "guest": "Si", "share": 0.1, "nitrogen": 0.2}, "what": "one cell of amorphous Al₀.₉Si₀.₁O₁.₁₃N₀.₂₈", "formula": "Al47N15O58Si5", "method": "Quenched from the melt with the learned potential PET-MAD, which also gave the vibrations, and relaxed with its cell in r²SCAN (our DFT code). The gap with vibrations is from one snapshot, so its difference from the gap at rest is noisy. A gap is at Γ. It passes over one filled level for every 20 anions, and up to as many empty ones that are spread over fewer than ten atoms. The optical permittivity is from r²SCAN in VASP.", "check_against_measurements": {"summary": "Barriers for holes were compared with 18 photoemission values from three groups, mostly of simple oxides on GaN. A change of insulator within one group's values was 0.63 eV off, against 1.03 eV for predicting no change, but among the metal oxides alone it was hardly better than predicting no change. Barriers for electrons failed the same check (1.6 eV off, no better than no change), and oxynitrides, the interface's own dipole and the other properties are unchecked.", "properties": {"barrier for holes": {"bar": "missed, with an error in a change of 0.63 eV, where 0.5 was allowed and predicting no change gives 1.03", "least_change_taken_as_resolved": "0.65 eV"}}, "failed": {"barrier for electrons": "an error in a change of 1.63 eV, against a bar of 0.50 and 1.60 for predicting no change"}}, "known_limit": "Against 12 measured cases on GaN and SiC, ten of this method's conduction edges were within about 0.8 eV, as often high as low. MgO's was about 3 eV too low, and that of an oxide of Al and Ti 1.5 eV too high. So a change in the barrier for electrons between insulators was no better than predicting none.", "caveats": ["By our own rule, a cell is partly crystallised if its cations' strongest Bragg peak is over half a perfect crystal's. Glassy ones have 0.15 to 0.4 of it, and some lie between.", "The hybrid's gaps of these glasses can miss those of real films by about 2 eV either way. Silica's is 9.9 eV against a measured 8.9 (Afanas'ev and Stesmans, 2000), and MgO's barriers on GaN are 2.3 eV for holes and 0.1 for electrons, against a measured 1.2 and 2.8 (Supardan and colleagues, 2019)."], "quench_ps": 13.8, "partly_crystallised": false, "gap_ev": {"r2scan": 3.46, "hse06": 4.372, "dielectric_dependent_pbe0": 5.91, "dielectric_dependent_pbe0_with_vibrations": 5.667}, "cations": {"Al": {"anions_around": 4.362, "median_bond_angstrom": 1.824}, "Si": {"anions_around": 4.0, "median_bond_angstrom": 1.674}}, "largest_force_left_ev_angstrom": 0.032, "structure_from_learned_potential": {"lattice_angstrom": [[11.38, 0.0, 0.0], [0.0, 11.38, 0.0], [0.0, 0.0, 11.38]], "sites_fractional": [["Al", 0.4278, 0.6799, 0.9693], ["N", 0.3112, 0.98, 0.7367], ["O", 0.7812, 0.8813, 0.9349], ["O", 0.6648, 0.191, 0.4977], ["Al", 0.0841, 0.487, 0.9468], ["Al", 0.9068, 0.2842, 0.6162], ["O", 0.181, 0.19, 0.0265], ["Al", 0.1259, 0.9566, 0.4378], ["Al", 0.6868, 0.3154, 0.7864], ["Al", 0.2157, 0.2911, 0.9187], ["Al", 0.2933, 0.5489, 0.5432], ["O", 0.2755, 0.9755, 0.3914], ["O", 0.6767, 0.97, 0.4862], ["O", 0.2299, 0.2622, 0.2454], ["Si", 0.9026, 0.4945, 0.5334], ["Al", 0.7109, 0.7452, 0.9955], ["Al", 0.5284, 0.0578, 0.1571], ["O", 0.1749, 0.5567, 0.2648], ["Al", 0.7938, 0.5123, 0.9681], ["Al", 0.2653, 0.8387, 0.6438], ["N", 0.4324, 0.5388, 0.9035], ["Al", 0.5746, 0.0836, 0.4276], ["O", 0.9973, 0.7504, 0.9815], ["O", 0.9791, 0.708, 0.2332], ["O", 0.2061, 0.7881, 0.7878], ["O", 0.8309, 0.8253, 0.4223], ["O", 0.5846, 0.3474, 0.3159], ["Si", 0.6971, 0.6478, 0.2399], ["O", 0.6568, 0.7921, 0.2635], ["O", 0.2059, 0.4365, 0.0212], ["Si", 0.4839, 0.8839, 0.0249], ["O", 0.3387, 0.6238, 0.0889], ["O", 0.3719, 0.3175, 0.9428], ["Al", 0.6858, 0.5997, 0.4714], ["O", 0.5924, 0.6227, 0.732], ["O", 0.4765, 0.1254, 0.7886], ["O", 0.4158, 0.5726, 0.6307], ["O", 0.1912, 0.8184, 0.1705], ["O", 0.3994, 0.16, 0.136], ["Al", 0.4148, 0.2602, 0.8065], ["Al", 0.9085, 0.3772, 0.1327], ["O", 0.6245, 0.7314, 0.5198], ["N", 0.1334, 0.9682, 0.5978], ["Al", 0.9336, 0.6549, 0.0922], ["Al", 0.6794, 0.3378, 0.4418], ["Al", 0.9347, 0.8953, 0.9656], ["Si", 0.2764, 0.8991, 0.8567], ["Al", 0.6014, 0.0821, 0.8669], ["Al", 0.0722, 0.7061, 0.531], ["Al", 0.2569, 0.6781, 0.2053], ["O", 0.8421, 0.9463, 0.2378], ["O", 0.7777, 0.6506, 0.8895], ["O", 0.1841, 0.9547, 0.9448], ["O", 0.073, 0.8103, 0.4174], ["O", 0.4638, 0.0478, 0.5401], ["O", 0.9538, 0.4533, 0.2595], ["Al", 0.9483, 0.8466, 0.3222], ["O", 0.0101, 0.7581, 0.6617], ["N", 0.7726, 0.6467, 0.1085], ["Al", 0.7207, 0.9165, 0.3307], ["Al", 0.3072, 0.9033, 0.2513], ["O", 0.4263, 0.8259, 0.6355], ["N", 0.5592, 0.7554, 0.0416], ["O", 0.3966, 0.4067, 0.1981], ["O", 0.26, 0.2237, 0.7732], ["Al", 0.0236, 0.5788, 0.3136], ["Al", 0.2173, 0.0997, 0.6767], ["O", 0.3592, 0.7531, 0.2971], ["Al", 0.4972, 0.4789, 0.3374], ["Al", 0.489, 0.51, 0.7625], ["N", 0.6832, 0.2104, 0.9044], ["N", 0.3896, 0.8346, 0.9233], ["O", 0.7758, 0.5973, 0.3481], ["O", 0.0269, 0.0016, 0.3284], ["Al", 0.0911, 0.4587, 0.725], ["O", 0.3444, 0.4736, 0.4106], ["Al", 0.5038, 0.7552, 0.2215], ["O", 0.0829, 0.5848, 0.8193], ["Al", 0.1591, 0.301, 0.5387], ["Al", 0.9939, 0.9207, 0.6662], ["N", 0.6353, 0.9903, 0.7357], ["Al", 0.3604, 0.4625, 0.0279], ["Al", 0.3499, 0.1002, 0.4496], ["O", 0.0941, 0.3651, 0.8462], ["O", 0.0475, 0.2249, 0.6136], ["Al", 0.6891, 0.2598, 0.0475], ["O", 0.2257, 0.6938, 0.5604], ["Al", 0.7448, 0.6151, 0.7414], ["Al", 0.4789, 0.2675, 0.23], ["O", 0.2605, 0.1831, 0.5414], ["Al", 0.9416, 0.067, 0.2119], ["N", 0.4442, 0.9148, 0.1668], ["Al", 0.0565, 0.7431, 0.8172], ["O", 0.4501, 0.1681, 0.3562], ["O", 0.9537, 0.4334, 0.658], ["O", 0.7794, 0.2311, 0.6835], ["O", 0.7509, 0.4537, 0.8203], ["Al", 0.7271, 0.0831, 0.6155], ["O", 0.7899, 0.5666, 0.5898], ["O", 0.6015, 0.2001, 0.1502], ["Al", 0.7534, 0.8457, 0.5552], ["O", 0.6011, 0.4723, 0.482], ["O", 0.9929, 0.9847, 0.0791], ["O", 0.7657, 0.7691, 0.6966], ["N", 0.9516, 0.5024, 0.0278], ["Al", 0.5118, 0.7011, 0.6231], ["O", 0.2215, 0.033, 0.1815], ["O", 0.5606, 0.0067, 0.0011], ["N", 0.8547, 0.359, 0.4701], ["Al", 0.1429, 0.941, 0.0868], ["O", 0.1126, 0.3508, 0.4016], ["O", 0.199, 0.4388, 0.6134], ["Al", 0.4702, 0.9883, 0.6872], ["O", 0.6155, 0.0256, 0.2874], ["Si", 0.2554, 0.1682, 0.1437], ["O", 0.9873, 0.8988, 0.822], ["N", 0.0061, 0.5764, 0.4715], ["Al", 0.9658, 0.3222, 0.3442], ["O", 0.5303, 0.357, 0.7464], ["Al", 0.7691, 0.9045, 0.7726], ["Al", 0.2456, 0.4096, 0.2942], ["N", 0.5561, 0.6028, 0.2596], ["O", 0.762, 0.3899, 0.0705], ["N", 0.8479, 0.9751, 0.64], ["N", 0.9247, 0.2292, 0.2123]]}, "structure_after_r2scan": {"lattice_angstrom": [[11.56, 0.046, 0.067], [0.046, 11.176, 0.11], [0.067, 0.11, 11.392]], "sites_fractional": [["Al", 0.432, 0.68, 0.9683], ["N", 0.3081, 0.9813, 0.734], ["O", 0.7847, 0.884, 0.9325], ["O", 0.6615, 0.1913, 0.4983], ["Al", 0.081, 0.4855, 0.9458], ["Al", 0.9089, 0.2787, 0.6169], ["O", 0.1828, 0.1917, 0.0297], ["Al", 0.1265, 0.9579, 0.4363], ["Al", 0.6878, 0.3147, 0.7837], ["Al", 0.2162, 0.2916, 0.9169], ["Al", 0.2946, 0.5481, 0.5458], ["O", 0.2758, 0.974, 0.3917], ["O", 0.6784, 0.9705, 0.4843], ["O", 0.2294, 0.2611, 0.2488], ["Si", 0.9025, 0.4936, 0.533], ["Al", 0.7106, 0.7472, 0.9975], ["Al", 0.5272, 0.0586, 0.1582], ["O", 0.1766, 0.5558, 0.265], ["Al", 0.796, 0.511, 0.9655], ["Al", 0.2637, 0.8399, 0.6444], ["N", 0.4365, 0.538, 0.9034], ["Al", 0.573, 0.0839, 0.4277], ["O", 0.9962, 0.7503, 0.9802], ["O", 0.9793, 0.7101, 0.2328], ["O", 0.2072, 0.7864, 0.7913], ["O", 0.8312, 0.823, 0.422], ["O", 0.5831, 0.3472, 0.3179], ["Si", 0.6965, 0.648, 0.2413], ["O", 0.6561, 0.7941, 0.2635], ["O", 0.2057, 0.4399, 0.0147], ["Si", 0.4832, 0.8851, 0.0252], ["O", 0.3396, 0.6237, 0.0861], ["O", 0.3695, 0.3159, 0.9416], ["Al", 0.6872, 0.5999, 0.4749], ["O", 0.593, 0.6197, 0.7278], ["O", 0.4732, 0.1189, 0.795], ["O", 0.4166, 0.5705, 0.6298], ["O", 0.193, 0.8174, 0.171], ["O", 0.3988, 0.1611, 0.1378], ["Al", 0.4139, 0.2574, 0.8075], ["Al", 0.9059, 0.3788, 0.1351], ["O", 0.6249, 0.7337, 0.5201], ["N", 0.1332, 0.9685, 0.5964], ["Al", 0.9321, 0.6551, 0.0942], ["Al", 0.6811, 0.3383, 0.4406], ["Al", 0.9365, 0.8991, 0.9635], ["Si", 0.2767, 0.8995, 0.8569], ["Al", 0.6012, 0.0794, 0.866], ["Al", 0.073, 0.7055, 0.5334], ["Al", 0.2602, 0.6764, 0.2038], ["O", 0.8427, 0.9499, 0.2395], ["O", 0.7702, 0.6508, 0.8902], ["O", 0.1857, 0.9554, 0.9459], ["O", 0.0726, 0.8103, 0.4176], ["O", 0.4638, 0.0464, 0.5402], ["O", 0.9545, 0.4576, 0.2584], ["Al", 0.9489, 0.8476, 0.3234], ["O", 0.0113, 0.7593, 0.6631], ["N", 0.7742, 0.6499, 0.1117], ["Al", 0.721, 0.9174, 0.3304], ["Al", 0.3069, 0.9019, 0.2513], ["O", 0.4239, 0.8246, 0.6377], ["N", 0.5594, 0.755, 0.0408], ["O", 0.3931, 0.407, 0.1965], ["O", 0.2618, 0.226, 0.7714], ["Al", 0.0275, 0.58, 0.3144], ["Al", 0.2131, 0.1019, 0.6752], ["O", 0.3594, 0.749, 0.2966], ["Al", 0.5, 0.4805, 0.3459], ["Al", 0.4897, 0.5083, 0.7618], ["N", 0.6841, 0.2075, 0.9026], ["N", 0.3924, 0.8386, 0.9222], ["O", 0.7726, 0.5939, 0.3496], ["O", 0.0271, 0.0036, 0.3273], ["Al", 0.0881, 0.4559, 0.7248], ["O", 0.346, 0.4724, 0.4129], ["Al", 0.5042, 0.7554, 0.2216], ["O", 0.0793, 0.5837, 0.8167], ["Al", 0.1577, 0.3014, 0.5377], ["Al", 0.9932, 0.9243, 0.6645], ["N", 0.6344, 0.9887, 0.7335], ["Al", 0.3582, 0.4626, 0.0256], ["Al", 0.3503, 0.0986, 0.4501], ["O", 0.0905, 0.3605, 0.8481], ["O", 0.0504, 0.2213, 0.618], ["Al", 0.6863, 0.261, 0.0435], ["O", 0.225, 0.6936, 0.5623], ["Al", 0.7429, 0.6124, 0.7422], ["Al", 0.4784, 0.2705, 0.2301], ["O", 0.2602, 0.1842, 0.5392], ["Al", 0.9417, 0.0696, 0.2113], ["N", 0.4438, 0.9143, 0.1674], ["Al", 0.0579, 0.745, 0.8174], ["O", 0.4493, 0.1682, 0.3559], ["O", 0.9538, 0.43, 0.6577], ["O", 0.7787, 0.2303, 0.681], ["O", 0.7533, 0.4526, 0.8186], ["Al", 0.7246, 0.0833, 0.6134], ["O", 0.7897, 0.5639, 0.5903], ["O", 0.5974, 0.2044, 0.1471], ["Al", 0.7554, 0.8455, 0.5545], ["O", 0.6017, 0.4719, 0.4844], ["O", 0.9942, 0.9863, 0.0782], ["O", 0.7672, 0.7674, 0.6958], ["N", 0.9493, 0.502, 0.0264], ["Al", 0.5118, 0.7011, 0.6215], ["O", 0.2225, 0.0319, 0.1823], ["O", 0.5622, 0.0074, 0.0032], ["N", 0.8563, 0.3568, 0.4705], ["Al", 0.143, 0.9431, 0.0878], ["O", 0.1103, 0.3511, 0.4017], ["O", 0.1967, 0.4386, 0.6135], ["Al", 0.4676, 0.9869, 0.6894], ["O", 0.6138, 0.0267, 0.2872], ["Si", 0.2573, 0.1696, 0.1455], ["O", 0.9917, 0.9048, 0.8207], ["N", 0.0051, 0.5776, 0.4722], ["Al", 0.9674, 0.3228, 0.3439], ["O", 0.532, 0.3536, 0.747], ["Al", 0.7687, 0.9044, 0.7705], ["Al", 0.2505, 0.4096, 0.2942], ["N", 0.5576, 0.6024, 0.2606], ["O", 0.7626, 0.3887, 0.0693], ["N", 0.8472, 0.9765, 0.6378], ["N", 0.9244, 0.2319, 0.2148]]}, "run_times": ["r²SCAN and HSE06 on the channel's crystal in our DFT code (4 atoms): 11 s on 16 vCPUs (Intel Xeon).", "melt, quench and vibrations of the glass with PET-MAD, 6 runs (125 atoms): 1,931 to 3,127 s each on 4 vCPUs (AMD EPYC).", "r²SCAN relaxation of the glass in our DFT code, 6 runs (125 atoms): 85 to 412 s each on 16 vCPUs (AMD EPYC, Intel Xeon).", "levels of the glass in our DFT code, once with HSE06 and twice with dielectric-dependent PBE0, 6 runs (125 atoms): 119 to 422 s each on 16 vCPUs (AMD EPYC, Intel Xeon).", "melt and quench of the insulator on the channel with PET-MAD, 10 runs (316 atoms): 1,594 to 2,667 s each on 16 vCPUs (AMD EPYC).", "r²SCAN relaxation of the stack in our DFT code, 10 runs (406 atoms): 342 to 750 s each on 16 vCPUs (AMD EPYC, Intel Xeon)."]}